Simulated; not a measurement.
{"formula": "HgS", "space_group": "P6_3/m", "property": "vacancy", "of": {"defect": "Hg vacancy", "charge": 0}, "method": {"name": "r²SCAN+rVV10 supercell, relaxed in a fixed cell", "program": "dft", "known_error": "In 25 pure metals the vacancy's energy was 0.3 eV from the measured one on average and up to 1.1 eV off, and five vacancies other than O's in compounds with a gap were 0.2 to 1.1 eV too low; no alloy or metallic compound was checked, and of magnetic compounds only two oxides, whose O vacancies were 0.3 and 0.9 eV too high."}, "notes": ["Only the neutral defect was calculated, though in a crystal with a gap a charged one may cost less.", "The values leave out spin–orbit coupling."], "caution": "The crystal's structure or ground state is in some doubt; see the notes after the results.", "structure": {"cell": {"a": 10.221, "c": 4.07}, "sites": [["Hg", "6h", 0.0651, 0.3706, 0.25], ["S", "6h", 0.0975, 0.6749, 0.25]], "relaxed_in": "r²SCAN+rVV10", "starting_structure": "a calculated one from the Alexandria database"}, "values": {"formation_energy_with_its_atom_put_in_its_element_eV": null, "element_as": null, "change_of_net_moment_muB": null}, "ground_state": {"method": "r²SCAN+rVV10", "program": "dft", "energy_above_hull_meV_per_atom": 139, "magnetic_order": "none"}, "notes_on_the_results": {"notes": ["Its energy isn't settled. Of the 32 atoms over 5.0 Å away, it moves 18 by more than the 0.5 Å that is allowed. The largest such move is Hg's 1.37 Å, so the supercell may be too small for it, or the crystal unstable. The crystal itself has a lower form, into which the defect lets it relax. With the atom put back, the supercell of 48 atoms relaxes to 54 meV per atom under the crystal, or 2.58 eV in all. There Hg has moved furthest, by 1.06 Å, and to within 0.1 Å the space group is P-3. In a supercell of 48 atoms that repeats every 10.2 Å, the calculation gave 1.36 eV for the vacancy, against solid Hg (space group R-3m). The vacancy is set against the supercell relaxed without it, which lies 2.58 eV under the undistorted crystal. A lone vacancy's energy in this crystal may be very different, so nothing here counts as a value. A learned potential (PET-OMat) gave DFT its first guess. Four further starting structures for DFT had a new bond between two of the vacancy's anions. Those gave no clearly lower form.", "The remaining notes are on the crystal's structure and ground state.", "The crystal lies 139 meV per atom above another structure of this formula, a measured one (COD 9012082) in space group P3_221.", "In r²SCAN+rVV10, a gap as narrow as this crystal's is often half the real one, or less."]}, "run_times": {"this_property": ["The learned potential PET-OMat, relaxations of a supercell with a vacancy (47 atoms, 1 defect position): 46 s on 16 vCPUs (Intel Xeon).", "r²SCAN+rVV10 relaxation in a fixed cell, 7 runs (18 k-points): from 63 s (47 atoms, 7 steps) to 4.2 min (47 atoms, 18 steps) on 16 vCPUs, summing to 14 min.", "r²SCAN+rVV10 single point, 4 runs: from 13 s (12 atoms, 576 k-points) to 4.2 min (48 atoms, 144 k-points) on 16 vCPUs, summing to 9.2 min.", "r²SCAN+rVV10 single point (12 atoms, 72 k-points): 9 s on 4 vCPUs (AMD EPYC).", "Together these used 6.4 vCPU-hours.", "Its runs, timed or not, include those on the perfect crystal, but not any shared ones behind its element's energy."]}}